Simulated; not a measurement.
{"formula": "ScAs3O9", "space_group": "Cc", "property": "relaxed structure and formation energy", "method": {"name": "r²SCAN", "program": "dft", "known_error": "On oxides and halides in our tests, it missed measured formation enthalpies by 0.07 eV per atom and volumes by 1% on average. Its competing phases and elements may have used any of our builds. Put on one zero, their energies agreed within 0.13 meV per atom in nine of ten, but about one magnetic run in fifty ended in another state."}, "notes": ["A learned potential took the relaxation's first steps, and DFT finished it. No distortion of lower symmetry was looked for, except any that an order of spins or orbitals brings, so the crystal may be unstable against one.", "The hull is built from a list of measured and predicted phases of these elements, in the same method. Most of those were relaxed by a learned potential and then loosely by DFT, which in a few left the potential's cell as it was.", "In our tests the cohesive energies of 22 transition metals missed by 0.4 eV per atom on average, and a compound carries its elements' errors in proportion.", "A label such as As1 counts that element's sites, in the structure's order.", "The formation energy is relative to hcp Sc (ferromagnetic in r²SCAN, unlike the real metal; the moments lower that metal by about 40 meV per Sc atom), black As (not its usual form) and O₂ molecules.", "Our list of phases has no other structure of this formula, so none was compared.", "The gap in r²SCAN is typically 20 to 30% too narrow, by our tests."], "values": {"formation_energy_eV_per_atom": -1.772, "energy_above_hull_meV_per_atom": 20, "cohesive_energy_eV_per_atom": 4.71, "band_gap_eV": 4.15, "gap_is_direct": false, "least_direct_gap_eV": 4.22, "density_g_per_cm3": 3.58, "volume_Å3_per_atom": 14.75, "magnetic_order": "none", "dimensions_of_bonding": 3, "is_polar": true, "nearest_neighbours_Å": {"As–O": 1.63, "Sc–O": 2.08}, "neighbours": {"Sc": "6 O at 2.08 to 2.12 Å [ScO₆ octahedron, angles 81 to 104°]", "As1, As2 and As3": "4 O at 1.63 to 1.75 Å [AsO₄ tetrahedron, angles 98 to 120°]", "O1, O2, O4, O7, O8 and O9": "1 As at 1.63 to 1.64 Å and 1 Sc at 2.08 to 2.12 Å (As–O–Sc 134 to 146°)", "O3, O5 and O6": "2 As at 1.74 to 1.75 Å (133 to 136° apart)"}, "lowest_mixture_of_other_formulas": [{"formula": "As2O5", "space_group": "P2_12_12_1", "share_of_atoms": 0.538, "formation_energy_eV_per_atom": -1.209, "structure_is_from": "the Materials Project"}, {"formula": "ScAsO4", "space_group": "I4_1/amd", "share_of_atoms": 0.462, "formation_energy_eV_per_atom": -2.471, "structure_is_from": "the Materials Project"}], "energy_above_that_mixture_meV_per_atom": 20}, "structure": {"cell": {"a": 14.098, "b": 6.803, "c": 10.083, "beta": 127.53}, "sites": [["Sc", "4a", 0, 0.2323, 0], ["As", "4a", 0.1373, 0.107, 0.8233], ["As", "4a", 0.2382, 0.4435, 0.7203], ["As", "4a", 0.3606, 0.0791, 0.6731], ["O", "4a", 0.0259, 0.1107, 0.8338], ["O", "4a", 0.1296, 0.0526, 0.1952], ["O", "4a", 0.1483, 0.3425, 0.7673], ["O", "4a", 0.1521, 0.3935, 0.0761], ["O", "4a", 0.2519, 0.2579, 0.6124], ["O", "4a", 0.2784, 0.0954, 0.0162], ["O", "4a", 0.3664, 0.488, 0.3941], ["O", "4a", 0.4019, 0.0255, 0.3474], ["O", "4a", 0.4621, 0.1721, 0.6605]], "relaxed_in": "r²SCAN", "before_relaxation": {"source": "a calculated one from the Alexandria database", "space_group": "Cc", "cell": {"a": 14.368, "b": 6.906, "c": 10.273, "beta": 127.46}, "sites": [["Sc", "4a", 0, 0.2329, 0], ["As", "4a", 0.137, 0.1055, 0.8244], ["As", "4a", 0.2384, 0.4435, 0.7223], ["As", "4a", 0.3611, 0.0803, 0.6726], ["O", "4a", 0.0266, 0.11, 0.8374], ["O", "4a", 0.1271, 0.0537, 0.194], ["O", "4a", 0.1485, 0.3435, 0.7701], ["O", "4a", 0.1508, 0.3937, 0.0777], ["O", "4a", 0.2515, 0.2585, 0.6123], ["O", "4a", 0.2792, 0.096, 0.016], ["O", "4a", 0.3665, 0.4843, 0.3941], ["O", "4a", 0.4038, 0.0258, 0.3474], ["O", "4a", 0.4617, 0.1737, 0.6581]]}}, "notes_on_the_results": {"notes": ["Through its 6 O, Sc shares corners with 6 As. Through its 4 O, each As shares corners with 2 Sc and 2 As (As–O–As 133 to 136°).", "No moments survive from a start with parallel spins.", "The band gap is indirect, from a point near k = (0.51, 0, −0.58) to Γ. The least direct gap lies at Γ. Here k is in the reciprocal axes of the conventional cell."]}, "run_times": {"relaxation_and_ground_state": ["The learned potential PET-MAD, first guess at the structure, which DFT may not use (26 atoms): 14 s on 4 vCPUs (Intel Xeon).", "r²SCAN single point, 2 runs (26 atoms): 19 s (30 k-points, spin-polarised) and 19 s (108 k-points) on 16 vCPUs (AMD EPYC).", "r²SCAN relaxation (26 atoms, 30 k-points, 5 steps): 16 s on 16 vCPUs (AMD EPYC).", "r²SCAN single point with band energies, 3 runs (26 atoms, 30 k-points): from 13 s (bands at 11 k-points) to 23 s (bands at 62 k-points) on 16 vCPUs (AMD EPYC), summing to 54 s.", "Together these used 30 vCPU-minutes."]}}